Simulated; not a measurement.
{"formula": "La2Fe2Ni15", "space_group": "R-3m", "property": "magnetocrystalline anisotropy and orbital moments", "method": {"name": "r²SCAN with spin–orbit coupling, in the projected form, by second variation, summed by tetrahedra", "program": "dft", "known_error": "On 20 ferromagnetic metals in our tests, given their measured structures and orders, it had the measured easy direction for 16 and the anisotropy constant within a factor of two for 10, but another order can reverse its sign. r²SCAN has no unique form for spins that can tilt. On 60 random magnets with small cells, in the DFT code but with smearing, older PAW data and coarser k-meshes, the spin–orbit part in its multicollinear form, which we trust less, differed from the projected form's by a median of 21%, and had the other sign for 6. In the projected form, second variation came within 10% of self-consistent runs for 56 of the 58 of those that had both."}, "notes": ["The anisotropy field is 2K/M, the magnetic hardness is √(K/μ₀M²), and the bound on the energy product is for a coercivity as large as that field.", "The anisotropy is for 0 K, and includes the dipolar energy. We haven't tested the orbital moments against measurements.", "An element's sites are numbered as they come in the structure.", "The remaining notes are on the crystal's structure and ground state.", "r²SCAN puts the magnetic metals Cr, Fe and Co too low in energy beside many of their compounds, so one that has been made can seem unstable, most of all where that element is among its competing phases.", "r²SCAN can give a metal moments that are too large, or that the real one lacks, and can choose the wrong order."], "caution": "Some of these results are doubtful; see the notes after them.", "structure": {"cell": {"a": 8.356, "c": 12.17}, "sites": [["La", "6c", 0, 0, 0.3448], ["Fe", "6c", 0, 0, 0.0935], ["Ni", "9d", 0.5, 0, 0.5], ["Ni", "18f", 0.2892, 0, 0], ["Ni", "18h", 0.1631, 0.8369, 0.1755]], "relaxed_in": "r²SCAN", "starting_structure": "a calculated one from the Alexandria database"}, "values": {"anisotropy_constant_MJ_per_m3": 0.14, "anisotropy_energy_meV_per_magnetic_atom": 0.013, "easy_axis": "c", "direction_is_clear_of_the_k_point_error": true, "anisotropy_field_T": 0.57, "magnetic_hardness_parameter": 0.67, "bound_on_the_energy_product_kJ_per_m3": 79, "spin_magnetisation_T": 0.63, "orbital_moments_μB": {"spins along c": {"La": -0.012, "Fe": 0.049, "Ni1": 0.04, "Ni2": 0.043, "Ni3": 0.034}, "spins along a": {"La": -0.011, "Fe": 0.054, "Ni1": 0.039, "Ni2": 0.044, "Ni3": 0.038}}}, "ground_state": {"method": "r²SCAN", "program": "dft", "energy_above_hull_meV_per_atom": 47, "magnetic_order": "ferromagnetic"}, "notes_on_the_results": {"notes": ["Spin–orbit coupling is added to the collinear state by second variation. In r²SCAN the spin moments within atomic spheres are La −0.12, Fe 3.01, Ni1 0.61, Ni2 0.62, Ni3 0.56 μB. The magnetic atoms are taken to be those of Fe, Ni1, Ni2 and Ni3.", "The easy axis is c. Spins at right angles to it, along a, cost 0.0128 meV per magnetic atom more, so K = 0.142 MJ/m³, to within about 0.011 from the k-points and how they are summed.", "In meV per magnetic atom, the energy along a less that along c is made of +0.0083 from spin–orbit coupling in second variation with smearing, +0.0016 from removing the smearing and +0.0030 from the dipolar fields between the atoms (without a sample's shape). Half the change in each element's spin–orbit energy is La +0.0099, Fe −0.0174, Ni +0.0166. That splits what two elements cause together equally between them, and would add up to the first part if second order were exact.", "Orbital moments are means over a site's atoms, projected on orthogonalised (Löwdin) atomic orbitals, in second variation, and positive where parallel to the atom's spin.", "The elements' parts nearly cancel, so second variation may be far off a self-consistent result.", "The dipolar part is summed over the spin density of the run without spin–orbit coupling. It leaves out each atom's field on itself, taking an atom to be all the points that lie nearest to it.", "In its projected form, r²SCAN sees the spin density only along the direction that is being tested, so a tilt of the spins away from that direction has no exchange field.", "The finest k-mesh has 1,400 points. The directions' energies are summed on it by tetrahedra, which have no smearing but converge more slowly with the k-mesh. The density, the spin and orbital moments and the elements' shares have a Gaussian smearing of 0.1 eV. The PAW data and the cutoff, of 561 eV, are the defaults of the DFT code."]}, "run_times": {"this_property": ["r²SCAN single point (19 atoms, 175 k-points, spin-polarised): 42 s on 8 vCPUs (Intel Xeon).", "NumPy and SciPy, dipolar sum over the spin density: 11 s on 8 vCPUs (Intel Xeon).", "r²SCAN single point with force-theorem magnetic anisotropy, continued from the converged state (19 atoms, 175 k-points, 1,400-point k-mesh for the non-self-consistent bands, spin-polarised): 8.2 min on 8 vCPUs (Intel Xeon).", "Together these used 72 vCPU-minutes."]}}